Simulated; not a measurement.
{"material": "amorphous Al₅₃B₃₉P₈ oxide", "family": "silicate glasses and oxynitrides", "design": {"base": "Al", "second": "P", "second_percent": 8, "third": "B", "third_percent": 39, "fourth": null, "fourth_percent": 0, "nitrogen": 0}, "nominal_atomic_percent": {"Al": 20.54, "B": 15.12, "O": 61.24, "P": 3.1}, "method": "One cell of this glass, which learned potentials quenched from the melt and DFT then relaxed. One cell's values scatter about the glass's. Springs kept the hot anions from pairing. So fast a quench leaves more disorder than a real glass has, and the composition may really crystallise or unmix. VASP then calculated the cells in r²SCAN+rVV10 at one k-point, without spin. A cell counts as relaxed if no force is over 0.15 eV/Å. A learned potential proposes how the ions follow a strain or a field, and directions in which it slides are pinned. That can leave one cell's modulus a fifth too high. The moduli are Voigt's averages, an upper bound. Neighbours are counted within 1.32 times the cation's usual distance to its three nearest anions, and their means are over the cations. The mean bond length averages each kind of bond's median. The formation energy is from the elements' crystals and molecules, whose runs had their own cutoff and k-meshes, with no correction. The electrons' responses are plain r²SCAN's. The spectrum is of independent electrons on a finer mesh, with the empty bands raised by HSE06's shift. Tauc's line is fitted where α is 30,000 to 200,000 per cm, and no gap is given where it ends well below the cells' lowest transitions. The index is at 633 nm, from ε∞ in a finite field, with that spectrum's dispersion.", "check_against_measurements": {"summary": "Against measurements on dense films and bulk glasses of oxides and oxynitrides, this method's mean error, and its root-mean-square error in a change, were: density 1% low and 5% (45 cases); Young's modulus 18% low and 21% (29 cases); index 1% high and 3% (34 cases); dielectric constant κ 3% low and 37% (76 cases); Tauc gap 13% low and 23% (31 cases, and 1 with no value). Over amorphous materials of all sorts, they were 1% high and 2% for 50 bond lengths, and 1% high and 13% for 53 coordination numbers. No formation energy or thermal conductivity was compared.", "properties": {"density": {"bar": "met", "least_change_taken_as_resolved": "12%"}, "Young's modulus": {"bar": "missed, with an error in a change of 21% (23% among films), against a bar of 11% and 64% for predicting no change", "least_change_taken_as_resolved": "26%"}, "refractive index": {"bar": "missed, with an error in a change of 4.1% among films, against a bar of 3.5% and 19% for predicting no change", "least_change_taken_as_resolved": "7%"}, "dielectric constant κ": {"bar": "missed, with an error in a change of 37% (45% among films), against a bar of 15% and 90% for predicting no change", "least_change_taken_as_resolved": "57%"}, "Tauc gap": {"bar": "missed, with an error in a change of 23%, against a bar of 9% and 39% for predicting no change", "least_change_taken_as_resolved": "26%"}, "mean bond length": {"bar": "missed, with an error in a change of 2.7% among films, against a bar of 2% and 22% for predicting no change", "least_change_taken_as_resolved": "4%"}, "mean coordination number": {"bar": "missed, with an error in a change of 13% (15% among films), against a bar of 10% and 69% for predicting no change", "least_change_taken_as_resolved": "17%"}}}, "atoms_in_the_cell": {"Al": 20, "B": 15, "O": 60, "P": 3}, "density_g_per_cm3": 2.626, "youngs_modulus_gpa": 97.78, "mean_coordination": 3.947, "mean_bond_length_angstrom": 1.652, "formation_energy_ev_per_atom": -2.883, "static_dielectric_constant": 6.1, "refractive_index": 1.577, "tauc_gap_ev": 6.911, "bulk_modulus_gpa": 76.561, "shear_modulus_gpa": 37.983, "electronic_dielectric_constant": 2.457, "hse06_gap_between_levels_at_gamma_ev": 6.072, "failures": [], "structure_from_the_learned_potential": {"cubic_cell_side_angstrom": 10.345, "positions_angstrom": {"Al": [[9.113, 1.873, 8.892], [5.435, 9.22, 6.986], [2.467, 9.663, 0.459], [0.912, 10.094, 2.834], [3.08, 0.791, 5.253], [8.039, 7.565, 6.88], [7.085, 6.656, 2.798], [7.703, 4.313, 9.877], [3.808, 4.371, 9.624], [3.55, 5.82, 7.157], [5.587, 9.332, 0.549], [8.176, 9.312, 8.871], [3.936, 7.653, 9.569], [8.044, 3.862, 2.129], [8.026, 3.826, 6.619], [9.382, 6.54, 1.167], [5.845, 1.102, 2.804], [0.33, 9.352, 7.81], [5.863, 4.021, 4.141], [8.032, 1.658, 4.42]], "B": [[3.217, 2.824, 7.088], [0.265, 3.918, 5.009], [10.297, 2.332, 3.133], [7.184, 1.072, 7.053], [6.268, 5.512, 6.415], [0.304, 0.466, 5.35], [6.604, 6.651, 0.009], [10.088, 7.415, 3.757], [10.101, 9.143, 0.137], [1.271, 6.097, 5.546], [3.07, 9.074, 7.464], [5.57, 2.844, 0.565], [3.908, 10.145, 2.779], [7.727, 0.726, 0.732], [2.015, 6.782, 1.339]], "O": [[8.516, 1.632, 0.143], [0.43, 2.314, 8.866], [4.317, 4.53, 3.477], [1.959, 8.947, 8.223], [5.703, 8.617, 5.335], [1.228, 4.729, 5.551], [3.52, 4.07, 7.552], [9.375, 8.187, 7.776], [7.443, 6.733, 1.084], [0.745, 9.42, 0.995], [4.156, 8.283, 7.852], [0.38, 0.265, 6.676], [2.106, 0.967, 10.208], [5.234, 6.659, 2.654], [7.144, 4.934, 3.266], [2.307, 3.48, 9.976], [8.173, 8.469, 5.381], [5.095, 9.8, 2.176], [0.422, 1.362, 2.362], [6.454, 2.448, 3.801], [9.91, 9.978, 9.354], [5.971, 0.544, 7.002], [4.274, 5.033, 0.972], [1.492, 0.32, 4.586], [9.11, 6.724, 2.967], [2.707, 1.909, 8.023], [9.367, 3.867, 5.545], [6.886, 8.498, 7.882], [8.145, 0.643, 7.978], [8.912, 2.7, 3.097], [3.468, 9.888, 6.452], [3.387, 2.386, 5.839], [8.933, 4.751, 0.813], [5.608, 7.611, 10.312], [5.159, 6.191, 6.538], [6.326, 4.229, 5.867], [7.649, 2.072, 6.203], [5.06, 1.965, 1.432], [3.632, 6.031, 8.938], [0.277, 6.789, 4.879], [2.685, 7.703, 0.53], [2.696, 9.842, 2.289], [4.075, 9.501, 10.057], [0.703, 3.132, 3.968], [7.589, 5.859, 6.743], [5.119, 3.195, 9.677], [7.393, 0.736, 2.006], [6.969, 0.16, 4.373], [7.144, 9.978, 10.285], [4.158, 0.635, 3.833], [2.739, 6.253, 2.465], [9.546, 0.819, 4.692], [6.792, 5.73, 9.406], [0.148, 8.635, 3.4], [7.034, 8.344, 3.216], [8.27, 3.467, 8.404], [0.778, 6.406, 1.151], [2.285, 6.65, 6.271], [9.24, 8.105, 0.157], [6.816, 3.487, 0.874]], "P": [[4.163, 5.611, 2.375], [1.881, 2.168, 9.335], [6.975, 8.99, 4.569]]}}, "structure_relaxed_by_dft": {"cubic_cell_side_angstrom": 10.353, "positions_angstrom": {"Al": [[9.125, 1.87, 8.895], [5.443, 9.221, 6.998], [2.468, 9.683, 0.444], [0.926, 10.101, 2.828], [3.086, 0.786, 5.254], [8.06, 7.569, 6.888], [7.073, 6.659, 2.8], [7.715, 4.308, 9.887], [3.818, 4.374, 9.628], [3.566, 5.833, 7.17], [5.598, 9.337, 0.541], [8.179, 9.323, 8.876], [3.939, 7.661, 9.58], [8.039, 3.868, 2.14], [8.039, 3.822, 6.626], [9.381, 6.548, 1.182], [5.856, 1.084, 2.816], [0.335, 9.353, 7.825], [5.856, 4.013, 4.15], [8.033, 1.657, 4.423]], "B": [[3.236, 2.835, 7.079], [0.266, 3.926, 5.008], [10.299, 2.332, 3.132], [7.181, 1.072, 7.061], [6.282, 5.519, 6.42], [0.299, 0.456, 5.346], [6.612, 6.657, 0.007], [10.09, 7.436, 3.769], [10.109, 9.144, 0.14], [1.273, 6.123, 5.562], [3.072, 9.085, 7.473], [5.576, 2.838, 0.569], [3.914, 10.143, 2.774], [7.74, 0.729, 0.736], [2.01, 6.791, 1.341]], "O": [[8.519, 1.637, 0.134], [0.432, 2.313, 8.865], [4.317, 4.544, 3.487], [1.966, 8.97, 8.25], [5.706, 8.633, 5.347], [1.224, 4.752, 5.543], [3.546, 4.079, 7.551], [9.39, 8.188, 7.789], [7.444, 6.744, 1.092], [0.752, 9.428, 0.987], [4.163, 8.293, 7.865], [0.374, 0.236, 6.671], [2.106, 0.972, 10.191], [5.229, 6.661, 2.63], [7.131, 4.938, 3.273], [2.317, 3.48, 9.961], [8.173, 8.488, 5.394], [5.104, 9.797, 2.171], [0.413, 1.355, 2.362], [6.456, 2.445, 3.799], [9.911, 9.985, 9.361], [5.965, 0.539, 7.024], [4.256, 5.016, 0.979], [1.497, 0.322, 4.582], [9.11, 6.737, 2.987], [2.698, 1.92, 8.009], [9.38, 3.859, 5.556], [6.899, 8.503, 7.882], [8.149, 0.645, 7.986], [8.91, 2.704, 3.099], [3.467, 9.898, 6.457], [3.406, 2.387, 5.829], [8.932, 4.758, 0.823], [5.612, 7.618, 10.313], [5.17, 6.197, 6.545], [6.341, 4.233, 5.866], [7.644, 2.07, 6.204], [5.073, 1.95, 1.436], [3.642, 6.034, 8.952], [0.275, 6.832, 4.909], [2.684, 7.706, 0.525], [2.698, 9.862, 2.271], [4.08, 9.509, 10.066], [0.701, 3.136, 3.963], [7.61, 5.864, 6.743], [5.122, 3.191, 9.685], [7.404, 0.731, 2.01], [6.972, 0.155, 4.366], [7.155, 9.981, 10.292], [4.166, 0.62, 3.837], [2.742, 6.259, 2.465], [9.545, 0.819, 4.694], [6.81, 5.73, 9.412], [0.14, 8.654, 3.396], [7.027, 8.338, 3.236], [8.279, 3.465, 8.411], [0.768, 6.42, 1.164], [2.291, 6.663, 6.298], [9.241, 8.11, 0.168], [6.819, 3.492, 0.881]], "P": [[4.158, 5.61, 2.374], [1.884, 2.173, 9.323], [6.975, 8.997, 4.578]]}}, "run_times": ["melt and quench on the learned potential PET-MAD-S 1.6 (with VASP's single points, to correct its pressure), 6 runs (98 atoms): 5,351 to 5,661 s each on 4 vCPUs (AMD EPYC).", "r²SCAN+rVV10 relaxation in VASP, 6 runs (98 atoms): 253 to 422 s each on 16 vCPUs (AMD EPYC).", "r²SCAN response to a field in VASP, 4 runs (98 atoms): 511 to 897 s each on 16 vCPUs (AMD EPYC, Intel Xeon).", "r²SCAN+rVV10 force constants in VASP, 4 runs (98 atoms): 330 to 657 s each on 16 vCPUs (AMD EPYC, Intel Xeon).", "r²SCAN+rVV10 elastic constants in VASP, 6 runs (98 atoms): 640 to 855 s each on 16 vCPUs (AMD EPYC).", "HSE06 levels in VASP, 4 runs (98 atoms): 86 to 117 s each on 16 vCPUs (AMD EPYC, Intel Xeon).", "r²SCAN optical spectrum in VASP, 4 runs (98 atoms): 209 to 482 s each on 16 vCPUs (AMD EPYC)."]}